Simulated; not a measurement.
{"formula": "ZrCrSi", "space_group": "I4/mmm", "property": "plasma frequency and Fermi velocity", "method": {"name": "r²SCAN", "program": "The DFT code and BoltzTraP2 26.3.1", "known_error": "In our tests on 28 metals, its plasma frequencies missed the measured ones by 13% in the median and were mostly too high, most of all in the magnets Fe and FeSn, at 1.7 and 2.6 times the measured."}, "notes": ["BoltzTraP2 interpolated the bands from 373 irreducible k-points. The sums over the Fermi surface are at 300 K, without spin–orbit coupling. The plasma frequency is Drude's, unscreened. All electrons are taken to have one mean free path λ, which isn't calculated. Correlations that make electrons heavier are left out.", "These are the figures of the magnetic order that is given, and can change much with that order.", "The remaining notes are on the crystal's structure and ground state.", "r²SCAN puts the magnetic metals Cr, Fe and Co too low in energy beside many of their compounds, so one that has been made can seem unstable, most of all where that element is among its competing phases.", "r²SCAN can give a metal moments that are too large, or that the real one lacks, and can choose the wrong order.", "r²SCAN's large moments on Cr made several metals' volumes over 5% too large in our tests."], "caution": "The crystal's structure or ground state is in some doubt; see the notes after the results.", "values": {"plasma_frequency_eV": 3.19, "rms_fermi_velocity_1e5_m_per_s": 3.83, "resistivity_times_mean_free_path_1e-16_ohm_m2": 19.4, "lowest_plasma_frequency_eV": 2.4, "highest_plasma_frequency_eV": 3.52, "resistivity_times_mean_free_path_along_best_axis_1e-16_ohm_m2": 15.8, "resistivity_times_mean_free_path_along_worst_axis_1e-16_ohm_m2": 35.9}, "structure": {"cell": {"a": 3.746, "c": 14.154}, "sites": [["Zr", "4e", 0, 0, 0.1765], ["Cr", "4c", 0, 0.5, 0], ["Si", "4e", 0, 0, 0.375]], "relaxed_in": "r²SCAN", "starting_structure": "a calculated one from the Alexandria database"}, "ground_state": {"method": "r²SCAN", "program": "dft", "energy_above_hull_meV_per_atom": 15, "magnetic_order": "antiferromagnetic"}, "notes_on_the_results": {"notes": ["The plasma frequency is 3.52 eV in the ab plane and 2.40 along c, with a root mean square of 3.19. On their own k-mesh, these sums have 0.44 states per eV and atom at the Fermi level.", "The resistivity times λ is 15.8 × 10⁻¹⁶ Ω m² in the ab plane and 35.9 along c, with a harmonic mean of 19.4.", "The remaining notes are on the crystal's structure and ground state.", "The crystal lies 15 meV per atom above another structure of this formula, one built by analogy with a form of ZrVSi, in space group P4/nmm."]}, "run_times": {"this_property": ["r²SCAN single point with band energies, 3 runs (6 atoms, 1,125 k-points, spin-polarised): from 13 s (bands at 320 k-points) to 24 s (bands at 373 k-points) on 16 vCPUs, summing to 53 s.", "BoltzTraP2, band interpolation and Boltzmann transport, 2 runs (6 atoms, 14 bands): 9 s (147 irreducible k-points) and 10 s (373 irreducible k-points) on 4 vCPUs (AMD EPYC).", "Together these used 15 vCPU-minutes."]}}